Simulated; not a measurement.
{"formula": "Sr13Si14O", "space_group": "C2/m", "property": "surface energy and work function", "of": {"face": "(0 0 1)", "terminations": ["SrO, with Si at 0.54 Å beneath it as cut", "Si, with 2 Sr at 1.03 Å beneath it as cut"]}, "method": {"name": "r²SCAN on a slab", "program": "dft", "known_error": "In our r²SCAN tests, work functions were 0.2 eV too low on average and up to 0.7 (37 faces of 16 crystals), and five elements' mean surface energies within 21% of measurement; compounds' are untested."}, "notes": ["The surface stress is rough: in our test on one face of a metal, it went from 0.8 to 1.9 N/m with the mesh and the thickness.", "The slab's two sides differ, so its energy and stress are their means, and any pair of numbers is in the order of the terminations.", "The slab is bare and stoichiometric. A learned potential (PET-OMat) chose its cut and starting positions, from which r²SCAN relaxed it, with its middle held. A reconstruction may have been missed, and no other thickness was tried."], "caution": "Some of these results are doubtful; see the notes after them.", "values": {"mean_surface_energy_J_per_m2": 0.75, "work_function_eV": [2.38, 3.31], "mean_tensile_surface_stress_averaged_over_directions_N_per_m": 0.9, "outer_atoms_move_out_from_slab_middle_A": [{"Sr": 0.23, "O": -0.25}, {"Si": -0.09}]}, "structure": {"cell": {"a": 22.078, "b": 4.828, "c": 16.876, "beta": 125.16}, "sites": [["Sr", "2a", 0, 0, 0], ["Sr", "4i", 0.31, 0, 0.1115], ["Sr", "4i", 0.3097, 0, 0.3574], ["Sr", "4i", 0.3175, 0, 0.6091], ["Sr", "4i", 0.3484, 0, 0.8845], ["Sr", "4i", 0.4976, 0, 0.1491], ["Sr", "4i", 0.4983, 0, 0.38], ["Si", "4i", 0.0634, 0, 0.3096], ["Si", "4i", 0.0667, 0, 0.5505], ["Si", "4i", 0.0695, 0, 0.7902], ["Si", "4i", 0.1299, 0, 0.2376], ["Si", "4i", 0.1318, 0, 0.9608], ["Si", "4i", 0.1363, 0, 0.4833], ["Si", "4i", 0.1421, 0, 0.725], ["O", "2b", 0, 0.5, 0]], "relaxed_in": "r²SCAN", "starting_structure": "a guess, made by putting other elements into another crystal's structure, and relaxing or resizing it with learned potentials", "slab": {"atoms": 28, "thickness_A": 13.8, "surface_cell": {"a": 4.83, "b": 11.3, "gamma": 102.3}}}, "ground_state": {"method": "r²SCAN", "program": "dft", "energy_above_hull_meV_per_atom": 6, "magnetic_order": "none"}, "notes_on_the_results": {"notes": ["Those differ slightly, which adds to the error of any difference between the runs, and can by itself fail a check.", "The cut breaks 15.0 Sr–Si (3.23 to 3.39 Å), 11.3 Sr–Sr (3.51 to 3.94 Å) and 3.8 Sr–O (2.55 to 2.74 Å) bonds per nm², for the two new faces together.", "Another cut of this face gives 0.75 J/m²."]}, "run_times": {"this_property": ["The learned potential PET-OMat, first guess at the structure, which DFT may not use (28 atoms): 11 s on 4 vCPUs (AMD EPYC).", "The learned potential PET-OMat, screening and relaxations of candidate slabs, 5 runs: from 10 s (at most 112 atoms) to 9.3 min (at most 112 atoms, 14 faces) on 16 vCPUs (AMD EPYC), summing to 14 min.", "r²SCAN relaxation in a fixed cell, 4 runs (cell with vacuum): from 81 s (56 atoms, 16 k-points, 5 steps) to 2.8 min (140 atoms, 6 k-points, 5 steps) on 16 vCPUs (AMD EPYC), summing to 7.3 min.", "r²SCAN single point (56 atoms, 48 k-points, cell with vacuum): 2.7 min on 16 vCPUs (AMD EPYC).", "r²SCAN single point, 7 runs: from 60 s (28 atoms, 60 k-points, cell with vacuum) to 3.0 min (56 atoms, 180 k-points) on 16 vCPUs (AMD EPYC), summing to 14 min.", "Together these used 10 vCPU-hours.", "These runs were for 4 cuts of its faces together."]}}